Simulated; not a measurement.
{"formula": "RbCuRhCl6", "space_group": "C2", "property": "refractive index and optical absorption", "method": {"name": "r²SCAN+rVV10 by independent particles, moved to HSE06's gap, without excitons, local fields, phonons or spin–orbit coupling", "program": "dft", "known_error": "We have no test on magnets, and in our tests on 54 other crystals with direct gaps over 1.2 eV, it missed the refractive index measured below the gap by 3% on average."}, "notes": ["The onsets share the error of HSE06's gap. In our tests on 44 magnetic insulators of 3d metals, HSE06 missed the measured gap, mostly an edge of absorption, by 0.7 eV on average, and was usually too wide.", "Coordinates of k are in the reciprocal axes of the conventional cell.", "The remaining notes are on the crystal's structure and ground state.", "r²SCAN binds monovalent Cu in halides too weakly against divalent Cu and the metal, by 0.3 to 0.5 eV for each Cu atom in our tests against measurement. So it makes the real CuCl, CuBr and CuI unstable, and halides with less Cu too stable.", "Without a U, the gap in r²SCAN+rVV10 of a compound with moments on an open d shell can be several times too narrow.", "r²SCAN+rVV10 can choose the wrong magnetic order, or give one to a crystal that really has none."], "caution": "Some of these results are doubtful; see the notes after them.", "structure": {"cell": {"a": 6.327, "b": 10.385, "c": 7.324, "beta": 92.15}, "sites": [["Rb", "2a", 0, 0, 0], ["Cu", "2b", 0, 0.6866, 0.5], ["Rh", "2b", 0, 0.3527, 0.5], ["Cl", "4c", 0.1319, 0.5223, 0.6861], ["Cl", "4c", 0.1576, 0.2032, 0.6995], ["Cl", "4c", 0.1897, 0.8428, 0.6634]], "relaxed_in": "r²SCAN+rVV10", "starting_structure": "a calculated one from the Alexandria database"}, "values": {"refractive_index_at_long_wavelengths": 1.88, "electronic_permittivity": 3.55, "refractive_index_at_589_nm": 1.98, "refractive_index_at_589_nm_by_polarisation": {"at 14° from c": 1.85, "at 17° from a": 2.03, "along b": 2.05}, "birefringence_at_long_wavelengths": 0.133, "birefringence_at_589_nm": 0.195, "abbe_number": null, "onset_of_direct_absorption_at_1_per_μm_eV": 2.48, "onset_above_band_gap_eV": 0.07, "onset_of_direct_absorption_at_10_per_μm_eV": 2.9, "direct_absorption_at_589_nm_per_μm": 0, "efficiency_of_an_ideal_solar_cell_0.5_μm_thick_by_direct_absorption_percent": 10.7}, "ground_state": {"method": "r²SCAN+rVV10", "program": "dft", "energy_above_hull_meV_per_atom": 54, "magnetic_order": "ferromagnetic", "kind_of_order_is_decided_in_this_method": false}, "notes_on_the_results": {"notes": ["Every transition is moved up by 1.78 eV, which makes the least direct gap 2.41 eV, as in HSE06. That is also its band gap.", "The transition across r²SCAN+rVV10's least direct gap, at the zone-boundary point k = (0, 1, 0.5), is forbidden or nearly so: its Kane energy 2|p|²/m is under 0.01 eV. No transition at that point up to 3.0 eV higher has a mean Kane energy of 1 eV.", "The polarisations' onsets lie close together: their spread, from where one reaches 1 per μm to where all do, is 0.05 eV.", "Up to 9 eV, the mean ε₂, smoothed by 0.1 eV, has 5 peaks, of which the lowest in energy and the most prominent are 1.1 at 3.0 eV, 1.6 at 4.3 eV, 4.5 at 6.2 eV and 2.8 at 7.6 eV.", "The mean index rises by 0.0915 from 656 to 486 nm, for an Abbe number of 10.7, which doesn't count, since the crystal absorbs at or near those wavelengths.", "Sunlight (AM1.5G) offers 7.4 mA/cm² above the band gap of 2.41 eV, of which a film 500 nm thick on a mirror, with no reflection at its front, absorbs 5.5. With only the radiative loss of a perfect absorber with that gap, a film's efficiency would be 10.7%. That is as uncertain as the absorption near the edge.", "The shift exceeds the gap that it corrects, so the strength of the absorption near the edge is uncertain. Where that absorption is strong, the index is uncertain too, even at long wavelengths. In a magnet one shift for all transitions is crude, and those within an ion's own shell, which colour many such crystals, are missing.", "The remaining notes are on the crystal's structure and ground state.", "The crystal's relaxation began in space group P312 with 9 atoms in the primitive cell, and didn't keep that symmetry.", "The magnetic order is undecided, since the lowest states are too close to rank with confidence.", "The gap depends on the order: in r²SCAN+rVV10 and on the same k-points, another state, with opposed spins and no net moment, has a gap that is 0.07 eV wider."]}, "run_times": {"this_property": ["HSE06 single point with band energies (9 atoms, 32 k-points, bands at 4 k-points, spin-polarised): 41 s on 16 vCPUs (Intel Xeon).", "r²SCAN+rVV10 single point with independent-particle optics (9 atoms, 180 k-points, 93 bands, k·p interpolation between the k-points, spin-polarised): 60 s on 16 vCPUs (Intel Xeon).", "r²SCAN+rVV10 single point with independent-particle optics (9 atoms, 180 k-points, 1 k-point for the optics, 20 empty bands, spin-polarised): 60 s on 16 vCPUs (Intel Xeon).", "Together these used 43 vCPU-minutes."]}}